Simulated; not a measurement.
{"formula": "Ti12RhGa3", "space_group": "P4/mmm", "property": "Bader charges", "method": {"name": "r²SCAN, with Bader's analysis of the density", "program": "our DFT code", "known_error": "In our tests on over 100 crystals, our DFT code's and VASP's mean charges of an element differed by 0.01 e in the median, and by about 0.3 e at most, in perchlorates, where our DFT code's match a calculation with all the electrons."}, "notes": ["Sites are numbered by element in the order of the structure's list, and are given only where an element's atoms differ by 0.05 e or more.", "A Bader charge is not an oxidation state: in a salt it's usually smaller, and in an alloy it also counts how the atoms share the space.", "Our own script averages the atoms' charges, and gives any maximum of the density on a bond between two like atoms of a non-metal or metalloid to those atoms.", "Electrons between the atoms, as in an electride, count as an atom's unless the density has a maximum there."], "caution": "The crystal's structure or ground state is in some doubt; see the notes after the results.", "structure": {"cell": {"a": 3.946, "c": 16.547}, "sites": [["Ti", "1a", 0, 0, 0], ["Ti", "1b", 0, 0, 0.5], ["Ti", "2g", 0, 0, 0.2502], ["Ti", "4i", 0, 0.5, 0.1267], ["Ti", "4i", 0, 0.5, 0.3764], ["Rh", "1c", 0.5, 0.5, 0], ["Ga", "1d", 0.5, 0.5, 0.5], ["Ga", "2h", 0.5, 0.5, 0.2498]], "relaxed_in": "r²SCAN", "starting_structure": "a calculated one from the Alexandria database"}, "values": {"mean_charges_e": {"Ti": 0.63, "Rh": -2.44, "Ga": -1.72}, "charges_of_unlike_sites_e": {"Ti1": 0.87, "Ti2": 0.6, "Ti3": 0.61, "Ti4": 0.69, "Ti5": 0.54}, "mean_basin_volumes_Å3": {"Ti": 13.6, "Rh": 26.5, "Ga": 22.8}}, "ground_state": {"method": "r²SCAN", "program": "our DFT code", "energy_above_hull_meV_per_atom": 65, "magnetic_order": "antiferromagnetic"}, "notes_on_the_results": {"notes": ["The remaining notes are on the crystal's structure and ground state.", "DFT often gives a metal weak moments that the real one lacks, so this one's may not be real."]}, "run_times": {"this_property": ["Our DFT code, r²SCAN single point with Bader charges (16 atoms, 864 k-points, spin-polarised): 2.5 min on 16 vCPUs (AMD EPYC)."]}}